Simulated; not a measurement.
{"formula": "Ce3AmV4O16", "space_group": "P-4m2", "property": "orbital make-up of the electronic states", "method": {"name": "r²SCAN+U (U = 1 eV on Ce and 1 eV on V), with Löwdin's projections of the states", "program": "dft", "known_error": "We haven't tested it with a U on an f shell, and without a U another choice of orbitals often changes a share by 10 to 60% of itself, and typically moves a centre by 0.1 eV, or by 0.3 for an early metal's d and 0.7 for a metal's p."}, "notes": ["The DFT code projects the states on free atoms' orbitals, made orthogonal by Löwdin's method, and our own script averages over energy, so counts and shares are approximate.", "A shell's centre is the mean energy of the middle 80% of its filled states, over all its element's atoms, and its marks are the means around their 10% and 90% points. Its count includes its share of the bonds, so a formally empty shell has one too.", "What a shell has below the lowest energy that is counted, as in the 2s bands of N, O and F, is left out, so its count can be short.", "Energies are from the Fermi level, and states are counted down to −12 eV. A shell may have gaps between its marks, so its centre is a mean and needn't be a level. Weight in a distant band can pull a mark far out, and the centre too.", "The U lowers the filled states of the shell that it acts on and raises the empty ones, so these figures depend on its size.", "In reality the 5f states of Am are much changed by spin–orbit coupling and by correlation, which are left out, so their figures are only a rough guide.", "Densities of states are of both spins, and are converged to about 5%, except beside narrow peaks and in dips. Those at the Fermi level are averaged over about 0.1 eV, so beside a steep edge they take in its tail.", "The rest of the states lies in shells that aren't named, such as most elements' outer s, or in no orbital, as between the atoms. Most metals' empty p shells aren't projected on, so their neighbours' counts and shares take in part of that weight.", "The d shells of Ce and Am are wide enough to take in part of the neighbours' states, so their weight in the filled states and at the Fermi level can be too high.", "These states are calculated without spin–orbit coupling, which would split Ce 4f.", "The remaining notes are on the crystal's structure and ground state.", "Nearly all the compounds of Am from which the hull is built are copies of like elements' compounds, so a missing competing phase is likelier than usual.", "A partly filled 5f shell has several states in r²SCAN, and a calculation can end in one that is up to 0.1 eV per atom above the lowest, with another gap and another ranking of the magnetic orders. In our tests against measurement, r²SCAN bound trivalent americium too weakly, by about 0.8 eV for each Am atom, and tetravalent by 0.4. So it can make americium divalent where it really isn't.", "The ground state's moments on americium are the spins alone, without the orbital moments that spin–orbit coupling brings. In trivalent americium, the usual kind, the orbital moment cancels the spin, so americium may really have no moment.", "r²SCAN+U can choose the wrong magnetic order, or give one to a crystal that really has none."], "caution": "The crystal's structure or ground state is in some doubt; see the notes after the results.", "structure": {"cell": {"a": 7.37, "c": 6.485}, "sites": [["Ce", "1a", 0, 0, 0], ["Ce", "2g", 0, 0.5, 0.2495], ["Am", "1c", 0.5, 0.5, 0.5], ["V", "1b", 0.5, 0.5, 0], ["V", "1d", 0, 0, 0.5], ["V", "2g", 0, 0.5, 0.7487], ["O", "4j", 0.1786, 0, 0.6684], ["O", "4j", 0.3211, 0, 0.0821], ["O", "4k", 0.1794, 0.5, 0.581], ["O", "4k", 0.3208, 0.5, 0.1683]], "relaxed_in": "r²SCAN+U (U = 1 eV on Ce and 1 eV on V)", "starting_structure": "a guess, made by putting other elements into another crystal's structure, with its cell estimated from like compounds, by learned potentials and a fit to DFT's volumes"}, "values": {"filled_shells": {"Ce 5d": {"electrons_per_atom": 1.1, "centre_eV": -5.32, "lower_mark_eV": -6.4, "upper_mark_eV": -3.9}, "Ce 4f": {"electrons_per_atom": 1.2, "centre_eV": -0.49, "lower_mark_eV": -4.2, "upper_mark_eV": 0.0}, "Am 6d": {"electrons_per_atom": 1.1, "centre_eV": -5.28, "lower_mark_eV": -6.4, "upper_mark_eV": -3.8}, "Am 5f": {"electrons_per_atom": 6.2, "centre_eV": -1.0, "lower_mark_eV": -2.6, "upper_mark_eV": -0.6}, "V 3d": {"electrons_per_atom": 2.9, "centre_eV": -5.69, "lower_mark_eV": -6.4, "upper_mark_eV": -4.7}, "O 2p": {"electrons_per_atom": 4.7, "centre_eV": -4.68, "lower_mark_eV": -6.2, "upper_mark_eV": -3.3}}, "states_at_the_fermi_level_per_eV_per_atom": 0.47, "mean_states_per_eV_per_atom_in_ranges_from_the_fermi_level": {"−1.5 to 0 eV": 0.25, "−0.3 to 0 eV": 0.42, "0 to 0.3 eV": 0.14, "0 to 1.5 eV": 0.44}, "shares_at_the_fermi_level_percent": {"Ce 4f": 57, "Am 5f": 37, "O 2p": 3, "V 3d": 2, "the rest": 1}, "states_at_the_fermi_level_per_eV_per_atom_of_its_element": {"Ce 5d": 0.006, "Ce 4f": 2.16, "Am 6d": 0.038, "Am 5f": 4.16, "V 3d": 0.058, "O 2p": 0.019}}, "ground_state": {"method": "r²SCAN+U", "program": "dft", "energy_above_hull_meV_per_atom": 0, "magnetic_order": "ferromagnetic", "kind_of_order_is_decided_in_this_method": false}, "notes_on_the_results": {"notes": ["Within 1.5 eV of the Fermi level the density of states, per eV and atom and averaged over about 0.1 eV, is highest (1.95) at +1.40 eV. Unaveraged, it is under 0.002, as in a gap or a very light band, from about +0.12 to +0.47 eV.", "The remaining notes are on the crystal's structure and ground state.", "The magnetic order is undecided, since the lowest states are too close to rank with confidence.", "A distortion to a lower symmetry shifts atoms by up to 0.01 Å, which is averaged out in the structure that is given.", "The electrons with a U may settle in several states, and this is the lowest that a search found in this cell.", "The ground state's Fermi level lies about 0.2 eV above a gap of about 0.4 eV, with 3 electrons between them for every 24 atoms, and less than 0.1 eV below a gap of about 0.4 eV, with 1 hole between them for every 24 atoms. r²SCAN puts the filled 5f levels of americium too high and the empty ones too low, which can close a gap, and then makes its magnetic order unreliable.", "The crystal comes out as a metal with its U, which suits insulators: a U favours moments, and an order of charges or orbitals that would open a gap can be missed."]}, "run_times": {"this_property": ["r²SCAN+U single point with density of states, with its SCF unconverged (48 atoms, 96 k-points, 490-point k-mesh for the density of states, spin-polarised): 80 min on 16 vCPUs (Intel Xeon).", "r²SCAN+U single point with density of states (48 atoms, 96 k-points, 490-point k-mesh for the density of states, spin-polarised): 76 min on 32 vCPUs (Intel Xeon).", "Together these used 62 vCPU-hours."]}}